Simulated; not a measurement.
{"material": "amorphous SiO₂/largely crystalline HfO₂ with an oxide layer of 75% Zr and 25% Pm", "family": "dipole layers between amorphous silica and largely crystalline hafnia", "design": {"dopant": "Zr", "codopant": "Pm", "share": 25}, "added_cations_1e14_per_cm2": {"Pm": 1.81, "Zr": 5.44}, "method": "Learned potentials made this structure. NEP89 quenched the two films, and PET-MAD relaxed them, and then, with every mass set to 25 u, melted the middle of the stack at 5000 K, held it at 3200 K for 4.5 ps, cooled it to 1400 K in 9 ps and then to 100 K, and relaxed it. r²SCAN in our DFT code at 500 eV (PAW, Γ point, dipole correction) then relaxed it for up to 12 steps, towards 0.12 eV/Å. Atoms tagged 0 stayed where the potentials put them, and those tagged 2 moved as one body. The undoped stacks' and crystalline oxides' values were calculated beforehand in our DFT code, with the same PAW files. A threshold shift is the vacuum step of a blank, which is the same stack with a layer of HfO₂, less this stack's. The learned potential is poor for open 4f shells, so it melted La in place of Pm, and only the DFT relaxation tells the two apart. There Pm is trivalent, with its 4f electrons held in the core, so their levels are left out of the gap.", "check_against_measurements": "This method missed its check: for six elements, differences between mean shifts were 0.32 V off, where 0.25 was allowed and predicting no change gives 0.44. That supports a large change's direction, and not its size. The other quantities are unchecked. No measured shift was compared for Pm. No measured shift was compared for Zr.", "limits": "There is no silicon channel, gate metal or fixed charge, and the layer was put at the interface by hand. The potentials have no explicit long-range electrostatics. PET-MAD's energies favour large dipoles more than r²SCAN's do, so it probably exaggerates differences between layers. The slab's free faces can set its gap. The melt's height is fixed by an assumed volume for each oxide, which the added thickness mostly repeats.", "note": "This is one small glass. Its step scatters from glass to glass by 0.6 to 1.2 V, depending on the layer, so only the mean of many is a prediction. A state's shares are as our DFT code divides it among the atoms, and another division would give other shares.", "caution": "Some of these results are doubtful; see the notes after them.", "zero_of_the_shifts": "The blank only adds HfO₂ to HfO₂, which should shift nothing, yet its vacuum step lies 0.26 ± 0.05 V from that of the stack with no layer, for an unknown cause. So the zero of these shifts is unsure by about that much, and those from the blank were mostly more negative than the measured ones. This layer's mean shift is negative from the blank and positive from the stack with no layer, so the calculation doesn't show which way it moves a threshold.", "threshold_shift_of_all_cells_V": {"mean": -0.224, "standard_error": 0.069, "cells": 126, "mean_from_the_stack_with_no_layer": 0.037}, "r2SCAN": {"vacuum_step_hafnia_less_silica_eV": -0.218, "slab_gap_eV": 3.883, "highest_filled_state_shares": {"O": 0.95, "Si": 0.0, "Hf": 0.05, "Zr": 0.0, "Pm": 0.0}, "lowest_empty_state_shares": {"O": 0.4, "Si": 0.0, "Hf": 0.42, "Zr": 0.16, "Pm": 0.01}, "threshold_shift_V": -0.757, "largest_force_left_eV_per_angstrom": 0.081, "dopants": {"Pm": {"effective_coordination_number": 6.17, "oxygen_bond_angstrom": 2.429, "share_of_its_oxygens_on_Si": 0.38, "share_of_its_oxygens_on_Hf": 0.69}, "Zr": {"effective_coordination_number": 5.18, "oxygen_bond_angstrom": 2.077, "share_of_its_oxygens_on_Si": 0.41, "share_of_its_oxygens_on_Hf": 0.56}}, "Si_O_Si_bridges": 42, "oxygens_on_one_Si": 12, "O_O_bonds": 0}, "structure_from_the_learned_potentials": {"cell_angstrom": [10.5, 10.5, 29.0], "elements": "O O O O O O Si O Si Si Si O O O O O Si Si Si O O O O O O Si Si Si O O O Si O O O O Si O O O O Si O O O O Si Si O O Si Si O O Si O O O O O Si Si Si Si O O O Si O O O Si O O Hf O O Hf O Hf O O O Hf O Hf O O O O Hf O Hf Hf Hf Hf O O O O O O Hf O O O Hf O Hf O O O O Hf O O Hf Hf O O O Hf O O Hf O Hf O O O Hf Hf O O O Hf Hf O O O O Hf O O O O O Zr O O Pm Zr O O Zr Zr O O O Pm O O O O Zr O Zr", "tags": "10111001101101000101001001100010000101111001000010001111001111100101010121112212222122111221211121121122211112112222121221122112211122122111222111111111111111111111111", "positions_angstrom": [[8.017, 2.804, 9.572], [5.072, 6.774, 6.395], [6.306, 4.413, 8.642], [8.262, 1.37, 15.457], [9.384, 9.705, 11.908], [7.881, 7.636, 6.057], [1.552, 8.604, 6.4], [5.321, 6.496, 9.992], [4.936, 5.053, 9.289], [4.148, 9.952, 6.232], [8.584, 8.226, 11.965], [0.951, 6.367, 10.022], [2.979, 3.093, 6.302], [3.409, 2.124, 12.174], [3.766, 5.393, 8.124], [9.77, 1.144, 8.489], [4.413, 2.364, 6.533], [6.485, 4.763, 13.731], [8.202, 1.289, 8.893], [4.376, 4.115, 10.541], [1.189, 4.68, 7.884], [5.832, 3.13, 6.225], [3.548, 0.412, 10.267], [2.469, 7.542, 7.264], [9.342, 5.638, 5.336], [0.411, 6.083, 11.55], [3.099, 0.55, 11.831], [9.357, 4.074, 5.783], [6.7, 7.83, 8.249], [0.802, 9.751, 7.264], [7.384, 8.111, 10.857], [0.252, 5.694, 8.745], [4.373, 0.968, 5.685], [9.897, 6.681, 7.744], [2.63, 5.498, 5.801], [7.841, 5.885, 9.773], [3.447, 0.871, 8.686], [7.99, 1.513, 12.624], [0.525, 9.975, 9.915], [5.818, 2.047, 11.204], [9.685, 7.098, 11.786], [7.42, 2.819, 6.505], [1.883, 1.278, 8.503], [3.454, 9.52, 15.545], [0.444, 3.66, 5.695], [4.423, 2.023, 8.122], [1.805, 4.212, 6.427], [0.62, 0.262, 8.503], [5.214, 3.725, 13.195], [3.784, 10.035, 7.825], [9.432, 7.019, 6.204], [6.34, 7.835, 6.672], [1.469, 0.164, 12.182], [9.676, 4.581, 9.229], [6.808, 7.11, 9.715], [1.618, 6.417, 12.57], [8.34, 2.939, 5.097], [7.462, 1.465, 7.438], [5.955, 6.24, 13.532], [6.429, 10.197, 12.459], [4.693, 3.066, 11.757], [8.034, 4.386, 9.089], [2.088, 5.937, 14.039], [3.541, 6.37, 6.85], [8.438, 3.956, 7.181], [7.537, 0.387, 10.06], [2.795, 9.296, 5.527], [6.915, 0.912, 11.532], [5.598, 9.187, 6.107], [7.977, 8.354, 13.448], [0.24, 7.899, 5.661], [0.053, 0.19, 11.301], [7.768, 3.196, 21.885], [3.322, 6.967, 18.449], [3.43, 0.701, 16.649], [5.399, 0.256, 17.624], [7.767, 10.197, 21.885], [3.929, 1.442, 22.382], [8.971, 5.06, 20.004], [1.264, 6.691, 23.477], [7.811, 1.444, 23.842], [10.296, 6.693, 22.083], [10.295, 3.193, 22.085], [2.894, 3.076, 19.79], [2.558, 4.942, 23.853], [1.264, 3.191, 23.478], [10.176, 0.142, 14.36], [1.269, 7.798, 17.123], [6.751, 9.081, 19.236], [7.811, 4.943, 23.84], [6.518, 3.19, 23.472], [5.404, 7.827, 16.58], [9.181, 4.942, 22.369], [9.926, 0.377, 16.543], [6.76, 1.663, 16.688], [4.783, 10.153, 19.551], [0.118, 1.441, 23.898], [9.73, 4.716, 17.305], [3.052, 10.202, 18.375], [5.371, 1.44, 23.903], [7.566, 3.206, 17.706], [9.191, 8.293, 20.233], [1.264, 10.19, 23.478], [0.117, 4.942, 23.899], [2.517, 6.695, 21.896], [3.72, 4.835, 20.265], [7.923, 6.72, 19.73], [4.029, 3.404, 18.168], [6.991, 8.92, 17.059], [10.294, 10.191, 22.086], [10.316, 10.019, 18.466], [4.003, 1.408, 20.254], [5.042, 10.191, 22.09], [6.518, 6.69, 23.471], [2.558, 1.445, 23.854], [5.371, 8.44, 23.903], [7.77, 5.171, 16.862], [9.181, 1.442, 22.37], [9.093, 1.58, 20.113], [2.516, 3.196, 21.894], [7.768, 6.695, 21.885], [4.492, 5.366, 18.491], [2.768, 4.467, 14.033], [2.559, 8.444, 23.851], [3.93, 8.441, 22.38], [6.59, 9.916, 15.29], [8.154, 10.37, 13.979], [5.371, 4.941, 23.903], [7.81, 8.443, 23.839], [6.459, 5.675, 18.652], [8.654, 10.186, 19.578], [9.577, 3.272, 18.957], [0.117, 8.44, 23.9], [5.042, 3.191, 22.09], [6.39, 4.331, 15.381], [6.518, 10.19, 23.472], [9.182, 8.441, 22.369], [3.956, 5.441, 16.479], [3.91, 8.612, 20.291], [3.143, 7.093, 14.499], [5.042, 6.69, 22.088], [3.929, 4.941, 22.381], [2.516, 10.197, 21.895], [1.023, 3.349, 19.284], [8.597, 6.084, 15.355], [10.474, 4.579, 11.837], [8.918, 9.052, 16.063], [0.643, 3.67, 15.99], [10.354, 3.064, 14.379], [8.266, 7.165, 17.735], [1.642, 8.516, 19.375], [10.082, 7.306, 15.943], [0.602, 8.181, 14.443], [7.974, 0.309, 17.754], [4.101, 3.782, 15.349], [9.429, 3.13, 12.626], [4.936, 1.915, 15.736], [3.578, 10.003, 12.955], [10.178, 1.722, 11.295], [5.351, 8.423, 13.76], [2.479, 2.708, 16.122], [0.95, 5.685, 15.237], [10.235, 2.245, 17.251], [7.812, 4.268, 13.002], [1.592, 9.8, 14.269], [1.442, 0.301, 16.086], [3.33, 7.543, 16.501]]}, "structure_after_r2SCAN": {"cell_angstrom": [10.5, 10.5, 29.0], "elements": "O O O O O O Si O Si Si Si O O O O O Si Si Si O O O O O O Si Si Si O O O Si O O O O Si O O O O Si O O O O Si Si O O Si Si O O Si O O O O O Si Si Si Si O O O Si O O O Si O O Hf O O Hf O Hf O O O Hf O Hf O O O O Hf O Hf Hf Hf Hf O O O O O O Hf O O O Hf O Hf O O O O Hf O O Hf Hf O O O Hf O O Hf O Hf O O O Hf Hf O O O Hf Hf O O O O Hf O O O O O Zr O O Pm Zr O O Zr Zr O O O Pm O O O O Zr O Zr", "tags": "10111001101101000101001001100010000101111001000010001111001111100101010121112212222122111221211121121122211112112222121221122112211122122111222111111111111111111111111", "positions_angstrom": [[8.033, 2.806, 9.57], [5.072, 6.774, 6.395], [6.318, 4.42, 8.623], [8.51, 1.536, 15.222], [9.456, 9.724, 11.868], [7.881, 7.636, 6.057], [1.552, 8.604, 6.4], [5.335, 6.506, 9.973], [4.947, 5.066, 9.274], [4.148, 9.952, 6.232], [8.647, 8.234, 11.929], [0.981, 6.427, 9.955], [2.979, 3.093, 6.302], [3.486, 2.154, 12.169], [3.766, 5.393, 8.124], [9.77, 1.144, 8.489], [4.413, 2.364, 6.533], [6.605, 4.913, 13.547], [8.202, 1.289, 8.893], [4.384, 4.121, 10.501], [1.189, 4.68, 7.884], [5.832, 3.13, 6.225], [3.643, 0.435, 10.233], [2.469, 7.542, 7.264], [9.342, 5.638, 5.336], [0.506, 6.134, 11.497], [3.22, 0.583, 11.782], [9.357, 4.074, 5.783], [6.7, 7.83, 8.249], [0.802, 9.751, 7.264], [7.456, 8.128, 10.812], [0.252, 5.694, 8.745], [4.373, 0.968, 5.685], [9.897, 6.681, 7.744], [2.63, 5.498, 5.801], [7.841, 5.874, 9.781], [3.447, 0.871, 8.686], [8.086, 1.578, 12.504], [0.557, 9.946, 9.891], [5.855, 2.076, 11.161], [9.752, 7.109, 11.762], [7.42, 2.819, 6.505], [1.883, 1.278, 8.503], [3.748, 9.644, 15.37], [0.444, 3.66, 5.695], [4.423, 2.023, 8.122], [1.805, 4.212, 6.427], [0.62, 0.262, 8.503], [5.325, 3.835, 13.098], [3.784, 10.035, 7.825], [9.432, 7.019, 6.204], [6.34, 7.835, 6.672], [1.609, 0.162, 12.086], [9.676, 4.585, 9.223], [6.826, 7.114, 9.715], [1.77, 6.476, 12.429], [8.34, 2.939, 5.097], [7.462, 1.465, 7.438], [6.065, 6.378, 13.31], [6.522, 10.231, 12.407], [4.754, 3.111, 11.728], [8.033, 4.386, 9.09], [2.291, 6.097, 13.905], [3.541, 6.37, 6.85], [8.438, 3.956, 7.181], [7.536, 0.377, 10.026], [2.795, 9.296, 5.527], [6.962, 0.954, 11.49], [5.598, 9.187, 6.107], [8.04, 8.407, 13.403], [0.24, 7.899, 5.661], [0.153, 0.196, 11.28], [8.098, 3.442, 21.55], [3.558, 7.207, 18.244], [3.689, 0.846, 16.424], [5.675, 0.424, 17.425], [8.098, 10.443, 21.551], [4.26, 1.688, 22.048], [9.308, 5.304, 19.719], [1.594, 6.937, 23.143], [8.142, 1.69, 23.508], [10.626, 6.939, 21.749], [10.625, 3.439, 21.751], [3.241, 3.332, 19.444], [2.889, 5.188, 23.519], [1.594, 3.437, 23.143], [10.419, 0.283, 14.158], [1.513, 8.045, 16.895], [7.076, 9.182, 18.991], [8.141, 5.19, 23.506], [6.849, 3.437, 23.137], [5.677, 7.963, 16.336], [9.512, 5.188, 22.035], [10.205, 0.58, 16.297], [7.024, 1.818, 16.464], [5.084, 10.37, 19.317], [0.448, 1.688, 23.563], [10.018, 4.913, 17.061], [3.309, 10.406, 18.167], [5.702, 1.687, 23.568], [7.872, 3.376, 17.45], [9.565, 8.508, 19.913], [1.595, 10.437, 23.143], [0.448, 5.189, 23.565], [2.848, 6.941, 21.561], [4.062, 5.07, 19.945], [8.249, 6.976, 19.439], [4.42, 3.701, 17.818], [7.245, 9.079, 16.849], [10.624, 10.437, 21.752], [10.648, 10.23, 18.208], [4.333, 1.669, 19.921], [5.372, 10.438, 21.756], [6.848, 6.936, 23.136], [2.889, 1.691, 23.52], [5.701, 8.686, 23.568], [8.031, 5.318, 16.618], [9.512, 1.688, 22.036], [9.444, 1.802, 19.824], [2.847, 3.442, 21.56], [8.099, 6.942, 21.55], [4.817, 5.671, 18.212], [2.944, 4.614, 13.999], [2.889, 8.69, 23.517], [4.261, 8.687, 22.046], [6.783, 10.122, 15.148], [8.38, 10.437, 13.861], [5.702, 5.187, 23.568], [8.141, 8.689, 23.505], [6.784, 5.918, 18.376], [8.999, 10.41, 19.302], [9.904, 3.507, 18.71], [0.447, 8.686, 23.565], [5.373, 3.438, 21.756], [6.57, 4.531, 15.21], [6.849, 10.436, 23.138], [9.512, 8.688, 22.035], [4.146, 5.709, 16.257], [4.212, 8.817, 19.99], [3.292, 7.332, 14.28], [5.373, 6.937, 21.754], [4.26, 5.187, 22.047], [2.847, 10.444, 21.561], [1.376, 3.608, 18.931], [8.85, 6.195, 15.093], [10.614, 4.616, 11.746], [9.123, 9.266, 15.816], [0.925, 3.855, 15.778], [10.553, 3.213, 14.227], [8.614, 7.344, 17.43], [1.955, 8.767, 19.097], [10.262, 7.44, 15.778], [0.687, 8.285, 14.212], [8.242, 0.5, 17.537], [4.323, 3.93, 15.302], [9.543, 3.184, 12.528], [5.186, 2.059, 15.53], [3.738, 10.009, 12.847], [10.303, 1.731, 11.24], [5.542, 8.575, 13.729], [2.726, 2.813, 16.012], [1.17, 5.892, 15.114], [10.5, 2.429, 17.014], [7.919, 4.355, 12.826], [1.816, 9.817, 14.12], [1.715, 0.432, 15.851], [3.528, 7.74, 16.306]]}, "notes_on_the_results": {"known_limit": "Where our DFT code holds a lanthanide's 4f shell in the core, it uses pslibrary's PAW files with an added f projector. That projector was set by agreement with VASP, so a repeat in VASP isn't wholly independent. "}, "run_times": ["melt and quench of 2 cells with the learned potential PET-MAD, 64 runs (167 atoms): 2,367 to 5,759 s each on 4 vCPUs (AMD EPYC, Intel Xeon).", "r²SCAN relaxation in our DFT code, 127 runs (167 atoms): 127 to 958 s each on 16 vCPUs (AMD EPYC, Intel Xeon).", "HSE06 single point in our DFT code, 4 runs (167 atoms): 510 to 1,216 s each on 16 vCPUs (AMD EPYC, Intel Xeon)."]}